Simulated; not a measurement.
{"formula": "GeSb3Se6", "space_group": "R3", "property": "electric field gradients and quadrupole couplings", "method": {"name": "r²SCAN+rVV10", "program": "dft", "known_error": "In our tests on 74 crystals, 83 quadrupole couplings of various elements lay typically 10% from the measured ones, and within 25% four times in five, though small ones can be far off."}, "notes": ["The gradients are for atoms at rest. Vzz is the tensor's principal value of largest size. A coupling is the size of eQVzz/h, for the isotope's tabulated quadrupole moment Q (Stone, IAEA, INDC(NDS)-0833, 2021). A site's number counts its element's sites in the structure's order.", "Spin–orbit coupling is left out, which can move the gradients at and beside Sb. In our tests it moved some heavy elements' by next to nothing, and Bi's in Bi₂Se₃ by over half."], "caution": "Some of these results are doubtful; see the notes after them.", "values": {"sites": {"Ge": {"Vzz_1e21_V_per_m2": 0.16, "asymmetry": 0.0, "isotope": "73Ge", "quadrupole_coupling_size_MHz": 0.774, "highest_NQR_line_MHz": 0.129}, "Sb1": {"Vzz_1e21_V_per_m2": -16.8, "asymmetry": 0.0, "Vzz_axis": "along c", "isotope": "121Sb", "quadrupole_coupling_size_MHz": 221, "highest_NQR_line_MHz": 66.2}, "Sb2": {"Vzz_1e21_V_per_m2": -8.55, "asymmetry": 0.0, "Vzz_axis": "along c", "isotope": "121Sb", "quadrupole_coupling_size_MHz": 112, "highest_NQR_line_MHz": 33.7}, "Sb3": {"Vzz_1e21_V_per_m2": -16.2, "asymmetry": 0.0, "Vzz_axis": "along c", "isotope": "121Sb", "quadrupole_coupling_size_MHz": 213, "highest_NQR_line_MHz": 63.8}, "Se1": {"Vzz_1e21_V_per_m2": -33.9, "asymmetry": 0.13}, "Se2": {"Vzz_1e21_V_per_m2": -35.9, "asymmetry": 0.08}}}, "structure": {"cell": {"a": 6.81, "c": 22.416}, "sites": [["Ge", "3a", 0, 0, 0], ["Sb", "3a", 0, 0, 0.177], ["Sb", "3a", 0, 0, 0.5073], ["Sb", "3a", 0, 0, 0.6772], ["Se", "9b", -0.0024, 0.3573, 0.2812], ["Se", "9b", 0.0063, 0.6412, 0.7782]], "relaxed_in": "r²SCAN+rVV10", "starting_structure": "a calculated one from the Alexandria database"}, "ground_state": {"method": "r²SCAN+rVV10", "program": "dft", "energy_above_hull_meV_per_atom": 117, "magnetic_order": "none"}, "notes_on_the_results": {"notes": ["By Löwdin's projections, Sb1's p orbital along the axis of Vzz holds 0.96 electrons, and the two across it 0.79 each on average; Sb2's p orbital along the axis of Vzz holds 0.92 electrons, and the two across it 0.81 each on average; Sb3's p orbital along the axis of Vzz holds 0.96 electrons, and the two across it 0.79 each on average. These counts move charge from anions to cations, so they compare only between sites with like neighbours, and to about 0.03 electron. In our tests an imbalance of under 0.2 electron followed the gradient poorly.", "At Ge, Se1 and Se2, a coarser mesh of k-points may change the gradient by up to a quarter, or by 0.04 × 10²¹ V/m² where it is small."]}, "run_times": {"this_property": ["r²SCAN+rVV10 single point with electric field gradients, 2 runs (10 atoms): 42 s (675 k-points) and 60 s (1,568 k-points) on 16 vCPUs (AMD EPYC).", "r²SCAN+rVV10 single point (10 atoms, 320 k-points): 33 s on 16 vCPUs (AMD EPYC).", "Together these used 36 vCPU-minutes."]}}